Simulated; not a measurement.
{"material": "amorphous SiO₂/largely crystalline HfO₂ with an oxide layer of 75% Tl and 25% Al", "family": "dipole layers between amorphous silica and largely crystalline hafnia", "design": {"dopant": "Al", "codopant": "Tl", "share": 75}, "added_cations_1e14_per_cm2": {"Al": 1.81, "Tl": 5.44}, "method": "Learned potentials made this structure. NEP89 quenched the two films, and PET-MAD relaxed them, and then, with every mass set to 25 u, melted the middle of the stack at 5000 K, held it at 3200 K for 4.5 ps, cooled it to 1400 K in 9 ps and then to 100 K, and relaxed it. r²SCAN at 500 eV (PAW, Γ point, dipole correction) then relaxed it for up to 12 steps, towards 0.12 eV/Å. Atoms tagged 0 stayed where the potentials put them, and those tagged 2 moved as one body. The undoped stacks' and crystalline oxides' values were calculated beforehand in the DFT code, with the same PAW files. A threshold shift is the vacuum step of a blank, which is the same stack with a layer of HfO₂, less this stack's.", "check_against_measurements": "This method missed its check: for six elements, differences between mean shifts were 0.32 V off, where 0.25 was allowed and predicting no change gives 0.44. That supports a large change's direction, and not its size. The other quantities are unchecked. Measured with Al alone, in other stacks: +40 mV for each 10¹⁴/cm² (Suarez-Segovia et al., IEEE Electron Device Letters), and +0.12 V for 0.56 nm of its oxide (Zheng et al., IEEE Transactions on Electron Devices, 2022). No measured shift was compared for Tl.", "limits": "There is no silicon channel, gate metal or fixed charge, and the layer was put at the interface by hand. The potentials have no explicit long-range electrostatics. PET-MAD's energies favour large dipoles more than r²SCAN's do, so it probably exaggerates differences between layers. The slab's free faces can set its gap. The melt's height is fixed by an assumed volume for each oxide, which the added thickness mostly repeats.", "note": "This is one small glass. Its step scatters from glass to glass by 0.6 to 1.2 V, depending on the layer, so only the mean of many is a prediction. A state's shares are as the DFT code divides it among the atoms, and another division would give other shares.", "zero_of_the_shifts": "The blank only adds HfO₂ to HfO₂, which should shift nothing, yet its vacuum step lies 0.26 ± 0.05 V from that of the stack with no layer, for an unknown cause. So the zero of these shifts is unsure by about that much, and those from the blank were mostly more negative than the measured ones.", "threshold_shift_of_all_cells_V": {"mean": -1.077, "standard_error": 0.091, "cells": 123, "mean_from_the_stack_with_no_layer": -0.815}, "r2SCAN": {"vacuum_step_hafnia_less_silica_eV": 2.273, "slab_gap_eV": 1.633, "highest_filled_state_shares": {"O": 0.72, "Si": 0.0, "Hf": 0.05, "Tl": 0.24, "Al": 0.0}, "lowest_empty_state_shares": {"O": 0.4, "Si": 0.05, "Hf": 0.0, "Tl": 0.55, "Al": 0.0}, "threshold_shift_V": -4.196, "largest_force_left_eV_per_angstrom": 0.076, "dopants": {"Al": {"effective_coordination_number": 3.93, "oxygen_bond_angstrom": 1.766, "share_of_its_oxygens_on_Si": 0.38, "share_of_its_oxygens_on_Hf": 0.62}, "Tl": {"effective_coordination_number": 3.3, "oxygen_bond_angstrom": 2.624, "share_of_its_oxygens_on_Si": 0.38, "share_of_its_oxygens_on_Hf": 0.67}}, "Si_O_Si_bridges": 46, "oxygens_on_one_Si": 4, "O_O_bonds": 0}, "structure_from_the_learned_potentials": {"cell_angstrom": [10.5, 10.5, 29.0], "elements": "O O O O O Si O Si O O O O Si O Si O Si O Si O O O O Si O Si Si Si O Si O O O Si O Si Si O Si Si O O Si O O Si O Si O O O O O O O Si Si O O O O Si O O O O O O Si O O Si O O O O Hf O Hf Hf Hf Hf O O O O O O O Hf O O O O O O Hf O Hf Hf O O O O O O Hf O O O O Hf O Hf O O O Hf O Hf O O O O Hf O O O O O Hf Hf Hf O O Hf Hf O O Hf O Hf Hf Hf O Tl O Tl Tl Al Tl O O O Tl O Al Tl", "tags": "11101000101010011001111111101001000111111101001000110011101000000100001011211122222121222121112122121111212211212121222222112212221211111211211211111111111111", "positions_angstrom": [[4.112, 1.652, 10.615], [2.389, 7.646, 9.847], [5.918, 5.578, 11.537], [7.817, 4.798, 8.02], [0.657, 6.379, 11.476], [1.522, 1.25, 6.269], [5.402, 3.393, 7.763], [4.64, 0.647, 6.4], [7.206, 10.446, 12.719], [2.52, 8.545, 5.449], [4.13, 4.633, 9.801], [1.077, 5.396, 6.749], [4.535, 0.457, 9.583], [9.558, 6.74, 7.981], [8.636, 4.002, 6.863], [9.504, 0.873, 9.163], [2.086, 7.147, 11.365], [3.071, 0.876, 6.155], [10.462, 2.067, 8.622], [2.233, 1.398, 15.765], [5.558, 8.48, 16.8], [7.548, 6.764, 9.722], [3.76, 1.408, 13.391], [9.868, 5.436, 11.524], [1.518, 0.148, 13.535], [0.841, 9.529, 12.602], [2.812, 0.54, 14.513], [1.106, 8.886, 6.166], [10.261, 4.024, 12.217], [4.436, 5.568, 5.768], [0.708, 10.421, 5.706], [0.548, 2.87, 9.877], [4.964, 9.688, 5.766], [10.241, 6.297, 6.561], [1.336, 2.779, 5.663], [6.917, 9.662, 11.386], [4.39, 5.046, 11.344], [8.356, 9.735, 10.565], [3.482, 2.24, 12.041], [9.648, 0.228, 10.671], [3.311, 6.163, 11.79], [9.512, 5.035, 9.995], [2.011, 4.146, 6.296], [0.534, 9.962, 10.997], [1.316, 8.785, 7.793], [4.153, 4.334, 8.247], [1.868, 2.45, 11.983], [5.995, 3.208, 6.238], [0.04, 7.7, 5.783], [4.352, 5.691, 7.388], [8.488, 6.119, 12.094], [9.738, 1.524, 11.69], [7.597, 3.036, 6.133], [9.241, 5.176, 5.894], [3.167, 10.102, 9.457], [0.366, 2.703, 11.482], [7.132, 6.628, 11.311], [9.753, 3.099, 7.604], [6.607, 8.093, 11.707], [5.626, 4.54, 5.373], [3.855, 8.33, 7.688], [4.02, 8.399, 6.058], [4.667, 7.1, 5.322], [5.421, 1.825, 5.634], [1.115, 1.322, 7.814], [5.795, 10.181, 10.294], [2.792, 3.655, 7.649], [5.012, 0.698, 7.984], [2.661, 8.774, 8.71], [3.067, 4.83, 5.254], [4.19, 3.705, 12.222], [8.626, 5.834, 8.949], [3.489, 10.185, 17.759], [2.123, 2.875, 19.683], [2.248, 2.006, 23.745], [0.342, 0.242, 18.068], [4.138, 9.604, 19.612], [2.247, 5.456, 20.077], [7.498, 8.404, 23.318], [2.246, 5.818, 22.223], [0.498, 8.405, 23.321], [0.498, 3.154, 23.32], [7.498, 6.931, 21.93], [9.21, 0.462, 20.124], [0.497, 9.656, 21.736], [9.251, 3.062, 19.804], [0.498, 1.682, 21.93], [5.749, 7.259, 23.744], [0.498, 4.405, 21.738], [5.518, 6.734, 18.483], [9.246, 9.698, 23.691], [1.124, 8.073, 18.659], [3.805, 2.589, 17.882], [9.88, 9.185, 13.149], [9.247, 2.006, 23.744], [9.28, 5.516, 20.08], [3.998, 8.404, 23.321], [7.497, 1.681, 21.93], [3.877, 3.966, 19.604], [5.747, 5.817, 22.222], [9.084, 8.434, 19.486], [4.039, 5.299, 18.081], [5.753, 5.643, 20.155], [3.74, 7.71, 19.207], [2.247, 7.257, 23.746], [8.449, 0.505, 15.157], [5.746, 0.568, 22.22], [9.247, 7.257, 23.746], [6.065, 8.372, 19.477], [3.024, 7.398, 16.505], [3.995, 4.404, 21.739], [9.266, 1.667, 18.395], [7.497, 9.655, 21.734], [6.954, 10.006, 16.232], [3.996, 9.654, 21.737], [0.74, 5.351, 17.889], [2.245, 9.699, 23.694], [2.247, 0.569, 22.221], [0.498, 6.932, 21.931], [9.248, 0.569, 22.219], [5.747, 2.008, 23.745], [5.747, 4.449, 23.696], [7.836, 0.065, 17.919], [5.784, 1.048, 16.093], [7.497, 3.153, 23.321], [3.998, 1.682, 21.931], [0.431, 2.693, 17.8], [3.997, 6.93, 21.934], [7.495, 4.404, 21.737], [2.244, 4.448, 23.697], [7.583, 4.385, 19.503], [9.248, 5.818, 22.221], [7.534, 9.631, 19.699], [7.792, 2.918, 17.727], [5.725, 0.319, 20.096], [2.132, 1.41, 18.097], [2.293, 6.606, 18.179], [9.247, 4.447, 23.694], [2.294, 0.155, 19.992], [5.781, 2.65, 17.289], [5.748, 9.699, 23.694], [0.473, 4.242, 19.525], [0.301, 9.483, 19.62], [3.998, 3.153, 23.322], [7.192, 5.729, 18.015], [7.712, 9.342, 7.972], [7.518, 8.626, 14.831], [10.427, 2.426, 15.213], [6.721, 2.581, 14.059], [3.818, 8.947, 16.475], [6.038, 6.722, 14.894], [3.633, 9.744, 14.935], [1.953, 8.351, 12.416], [5.583, 3.9, 15.856], [3.232, 4.345, 15.632], [5.794, 3.253, 19.352], [8.431, 9.79, 13.905], [9.34, 7.001, 17.344]]}, "structure_after_r2SCAN": {"cell_angstrom": [10.5, 10.5, 29.0], "elements": "O O O O O Si O Si O O O O Si O Si O Si O Si O O O O Si O Si Si Si O Si O O O Si O Si Si O Si Si O O Si O O Si O Si O O O O O O O Si Si O O O O Si O O O O O O Si O O Si O O O O Hf O Hf Hf Hf Hf O O O O O O O Hf O O O O O O Hf O Hf Hf O O O O O O Hf O O O O Hf O Hf O O O Hf O Hf O O O O Hf O O O O O Hf Hf Hf O O Hf Hf O O Hf O Hf Hf Hf O Tl O Tl Tl Al Tl O O O Tl O Al Tl", "tags": "11101000101010011001111111101001000111111101001000110011101000000100001011211122222121222121112122121111212211212121222222112212221211111211211211111111111111", "positions_angstrom": [[4.143, 1.651, 10.604], [2.409, 7.636, 9.829], [5.936, 5.587, 11.456], [7.817, 4.798, 8.02], [0.67, 6.363, 11.408], [1.522, 1.25, 6.269], [5.402, 3.393, 7.763], [4.64, 0.647, 6.4], [7.237, 10.508, 12.648], [2.52, 8.545, 5.449], [4.118, 4.63, 9.791], [1.077, 5.396, 6.749], [4.545, 0.45, 9.589], [9.558, 6.74, 7.981], [8.636, 4.002, 6.863], [9.497, 0.876, 9.148], [2.096, 7.133, 11.35], [3.071, 0.876, 6.155], [10.462, 2.067, 8.622], [2.239, 1.381, 15.704], [5.552, 8.414, 16.639], [7.565, 6.783, 9.708], [3.784, 1.388, 13.361], [9.88, 5.427, 11.509], [1.542, 0.174, 13.438], [0.857, 9.549, 12.542], [2.815, 0.525, 14.468], [1.106, 8.886, 6.166], [10.279, 4.024, 12.194], [4.436, 5.568, 5.768], [0.708, 10.421, 5.706], [0.546, 2.871, 9.868], [4.964, 9.688, 5.766], [10.241, 6.297, 6.561], [1.336, 2.779, 5.663], [6.933, 9.67, 11.366], [4.41, 5.045, 11.338], [8.371, 9.719, 10.521], [3.518, 2.244, 12.042], [9.665, 0.22, 10.667], [3.325, 6.159, 11.765], [9.507, 5.021, 9.979], [2.011, 4.146, 6.296], [0.569, 9.962, 10.915], [1.316, 8.785, 7.793], [4.153, 4.334, 8.247], [1.913, 2.484, 11.935], [5.995, 3.208, 6.238], [0.04, 7.7, 5.783], [4.352, 5.691, 7.388], [8.508, 6.13, 12.066], [9.769, 1.516, 11.672], [7.597, 3.036, 6.133], [9.241, 5.176, 5.894], [3.169, 10.11, 9.431], [0.395, 2.697, 11.484], [7.148, 6.643, 11.304], [9.753, 3.099, 7.604], [6.618, 8.105, 11.681], [5.626, 4.54, 5.373], [3.855, 8.33, 7.688], [4.02, 8.399, 6.058], [4.667, 7.1, 5.322], [5.421, 1.825, 5.634], [1.115, 1.322, 7.814], [5.815, 10.154, 10.242], [2.792, 3.655, 7.649], [5.012, 0.698, 7.984], [2.661, 8.774, 8.71], [3.067, 4.83, 5.254], [4.241, 3.701, 12.199], [8.626, 5.834, 8.949], [3.531, 10.137, 17.689], [2.153, 2.817, 19.625], [2.277, 1.954, 23.672], [0.377, 0.187, 18.001], [4.18, 9.542, 19.553], [2.282, 5.404, 19.984], [7.527, 8.352, 23.245], [2.275, 5.766, 22.149], [0.526, 8.353, 23.247], [0.527, 3.102, 23.247], [7.527, 6.879, 21.857], [9.231, 0.418, 20.041], [0.526, 9.604, 21.662], [9.274, 3.004, 19.721], [0.527, 1.631, 21.857], [5.778, 7.207, 23.671], [0.527, 4.354, 21.664], [5.556, 6.659, 18.416], [9.274, 9.646, 23.618], [1.146, 8.012, 18.629], [3.816, 2.558, 17.787], [9.865, 9.249, 13.024], [9.276, 1.954, 23.67], [9.313, 5.466, 19.973], [4.027, 8.352, 23.248], [7.526, 1.629, 21.856], [3.891, 3.925, 19.541], [5.776, 5.766, 22.149], [9.11, 8.39, 19.423], [4.059, 5.25, 17.973], [5.78, 5.601, 20.068], [3.781, 7.655, 19.108], [2.276, 7.205, 23.673], [8.45, 0.532, 15.118], [5.776, 0.516, 22.146], [9.276, 7.205, 23.672], [6.096, 8.355, 19.3], [2.98, 7.374, 16.41], [4.024, 4.352, 21.666], [9.284, 1.605, 18.323], [7.526, 9.603, 21.661], [6.963, 9.957, 16.176], [4.024, 9.602, 21.664], [0.775, 5.287, 17.802], [2.274, 9.647, 23.621], [2.276, 0.517, 22.147], [0.527, 6.88, 21.858], [9.276, 0.517, 22.146], [5.776, 1.956, 23.672], [5.776, 4.398, 23.623], [7.85, 0.016, 17.846], [5.793, 0.982, 16.019], [7.526, 3.101, 23.247], [4.027, 1.63, 21.858], [0.463, 2.645, 17.731], [4.026, 6.878, 21.861], [7.524, 4.353, 21.664], [2.273, 4.397, 23.624], [7.619, 4.336, 19.434], [9.277, 5.766, 22.148], [7.563, 9.583, 19.642], [7.817, 2.852, 17.637], [5.75, 0.27, 20.012], [2.166, 1.344, 18.078], [2.312, 6.567, 18.109], [9.276, 4.395, 23.62], [2.327, 0.107, 19.907], [5.805, 2.575, 17.246], [5.777, 9.647, 23.62], [0.494, 4.198, 19.465], [0.322, 9.436, 19.565], [4.027, 3.101, 23.248], [7.222, 5.664, 17.925], [7.765, 9.397, 8.045], [7.531, 8.635, 14.702], [10.62, 2.779, 15.325], [6.964, 2.592, 14.126], [3.809, 8.902, 16.402], [5.993, 6.763, 14.805], [3.602, 9.703, 14.855], [1.94, 8.342, 12.382], [5.633, 3.824, 15.803], [3.308, 4.285, 15.635], [5.812, 3.211, 19.275], [8.45, 9.843, 13.864], [9.389, 6.969, 17.323]]}, "run_times": ["melt and quench of 2 cells with the learned potential PET-MAD, 64 runs (158 atoms): 2,006 to 5,754 s each on 4 vCPUs (AMD EPYC, Intel Xeon).", "r²SCAN relaxation, 123 runs (158 atoms): 98 to 1,261 s each on 16 vCPUs (AMD EPYC, Intel Xeon).", "HSE06 single point, 4 runs (158 atoms): 378 to 661 s each on 16 vCPUs (AMD EPYC, Intel Xeon)."]}